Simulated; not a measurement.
{"subject": "A step of wet etching: the Ge–Ge bond of GeH(GeH₃)(OH)–GeH₃, attacked in water by H₃O⁺ (hydrolysis), with 3 further water molecules", "context": "The cluster is a free molecule that stands for one site of germanium, with no lattice to hold it. The etchant is met in acid baths. Clusters and etchants are crossed systematically, so this needn't be a workable etch, and one step's rate isn't a film's etch rate.", "cluster_smiles": "[OH][GeH:1]([GeH3])[GeH3:2]", "etchant_smiles": "[OH3+:3]", "numbered_atoms": "1 is the centre, 2 leaves it, and 3 or an atom like it attacks. Protons on N, O, S and halogens are free to move, so the names are of the starting forms.", "total_charge": 1, "method": {"search": "A learned potential (OrbMol-v2), with a correction for the solvent that we fitted to DFT, searched at random for the complexes, intermediates and saddles, with protons passing directly or by way of the other molecules. It kept only paths on which the named etchant breaks the named bond, though a water may bind the centre too, and which leave the cluster's other bonds whole. So an attack by another of the molecules, on another bond or on a capping group may be faster. Most of that search ran on a quicker network that we taught to copy the potential, which then refined the lowest. All structures are closed shells, so no path by way of radicals, or of the solid's own electrons and holes, was searched.", "structures_and_vibrations": "B3LYP-D4 in PySCF, in a C-PCM continuum of water with SMD's radii (but at least 2 Å for metals), then converged the lowest candidates, followed each saddle downhill to both its ends by relaxations in short steps, and gave the vibrations, by differences of its forces. Its basis is def2-SVP on H to F, and def2-TZVP on heavier atoms without the main groups' f functions, with diffuse functions on N, chalcogens and halogens. Every structure, vibration and energy here is from DFT or beyond. ", "energies": "Final energies are single points by PySCF, in the def2-TZVPD basis with density fitting, in SMD's continuum of water at 25 °C, with SMD18's radii for Br and I and at least 2 Å for each metal. Elements past Kr have def2's scalar-relativistic core potentials, and there is no other relativity, no spin–orbit coupling and no counterpoise correction. The second continuum is C-PCM, with 1.2 times the van der Waals radii (1.32 Å for H, and at least 2.4 Å for metals) and no surface tensions. The values in a vacuum are on the same structures. There most ions with two or more negative charges don't bind their last electrons, which only the basis holds in. CCSD(T) is a composite estimate of its basis limit in a vacuum, with ωB97M-V's solvation energy added: Hartree–Fock in quadruple zeta, MP2's correlation extrapolated from triple and quadruple zeta (both by PySCF), and Psi4's DLPNO-CCSD(T) less its local MP2 in triple zeta, with its normal cut-offs, but for a tight one on pairs and looser ones on triples. The bases are jun-cc-pV(n+d)Z for H, B to F and Al to Cl, cc-pwCVnZ for the d block, and aug-cc-pwCVnZ less its highest diffuse shell for the heavier p block, with core potentials from Cu on. The d block's outer cores and the heavier p block's d shells are correlated, and other cores are frozen. On 14 small reactions of ours, the local approximation was 0.014 eV (0.6% of their mean size) from canonical CCSD(T) on average, and at most 0.04 eV (3%), and bound every complex a little too weakly.", "charges_and_bond_orders": "Charges, Wiberg's bond orders (both in intrinsic atomic orbitals) and frontier levels are ωB97M-V's in SMD. Atoms are numbered by their lines in that point's own structure, and angles are in degrees.", "free_energies": "A free energy adds to each method's energy the zero-point and thermal terms of a rigid rotor and harmonic oscillator, with Grimme's free-rotor entropy for soft modes, at 1 mol/L. Each state is the lowest arrangement that was found for it, with no symmetry number or entropy of conformers, so values are for one bond. Changes of conformer and of hydrogen bonds, the moves of protons away from an intermediate's centre or within the reactants' and products' complexes, and a metal's uptake of water are all taken to be fast.", "barriers_and_rates": "The barrier is the largest rise in free energy along the path, from the separate reactants, their complex, or any intermediate that is reached before that rise's top. B3LYP-D4, with estimated thermal terms, judges which minima off the path are so reached. But where such a minimum seemed deep enough to raise the barrier, and its way in lay within about 30 kJ/mol of that top, ωB97M-V at 25 °C settles it for all methods. Every method's barrier is along the path that is lowest by ωB97M-V, which needn't be its own lowest. Rates are Eyring's, with no tunnelling or recrossing. The continuum is that of pure water at 25 °C at every temperature, which is a rough stand-in for a hot or concentrated bath, and its own entropy is counted in the energy. Bringing molecules together costs a gas's entropy here, so a barrier from the separate reactants probably grows too fast with temperature, by roughly 15 kJ/mol in 100 K, and these rates give no reliable activation energy."}, "known_errors": "These calculations missed their check against measurements, in every method. On 31 measured rates of molecules in water, ωB97M-V's barriers are 13 kJ/mol (17%) off on average, which is over a hundredfold in rate. It orders 49 of 53 clearly different pairs of molecules' rates rightly, but its differences are about as far off as the measured ones are large. Against 19 etch rates of Si, Ge and their compounds, each taken as one site's barrier, it's 27 kJ/mol (30%) off, and orders only 16 of 21 clear pairs rightly, so it doesn't predict selectivities. Its 22 activation energies are 30 kJ/mol (51%) too low on average. No molecule tested an oxidation, fluoride's attack on Si, or any bond of Si or Ge but Si–O, and nothing tested HfO₂, ZrO₂, a low-k film or any III–V compound but AlN. For bonds of Ge, ωB97M-V rightly makes SiGe slower than Si in TMAH, but with a barrier 40 kJ/mol (46%) too high. That of Ge in H₂O₂ is 57 (83%) too high, which wrongly makes it slower than Si there, though it really etches far faster. H₃O⁺ has to stay beside the bond, and one of its own few waters attacks, so its barrier is probably higher than in a bath. Water's own path also runs in such a bath, so a barrier above water's doesn't mean that this etchant slows the step. In our own tests, three new searches in place of the one, with an earlier and less thorough way of following them up, moved 102 barriers by 4 kJ/mol (6%) on average, 13 of them by over 10, and by at most 26. Converging and vibrating the structures again in a triple-zeta basis on every atom moved 21 smaller cases' barriers by 1.2 kJ/mol (1.4%) on average, and by at most 4. The forces leave out the grid's response. Adding it, on a finer grid, moved 34 structures' free energies by 0.3 kJ/mol on average (0.4% of a typical barrier), and by at most 3.", "separate_reactants": {"about": "The zero of every level is the cluster alone at 1 mol/L, and the etchant together with its waters at 1 mol/L, each in the continuum.", "cluster": {"centre": "Ge2", "centre's_charge": 0.59, "centre's_neighbours": [{"atoms": "Ge2–Ge4", "group": "GeH₃, which leaves", "length_ang": 2.443, "bond_order": 0.96, "charge": 0.25}, {"atoms": "Ge2–O1", "group": "OH", "length_ang": 1.845, "bond_order": 0.73, "charge": -0.89, "hydrogen_bonds_accepted": 0, "angle_from_the_leaving_atom": 108}, {"atoms": "Ge2–Ge3", "group": "GeH₃", "length_ang": 2.444, "bond_order": 0.96, "charge": 0.25, "angle_from_the_leaving_atom": 114}, {"atoms": "Ge2–H6", "group": "H", "length_ang": 1.544, "bond_order": 0.95, "charge": -0.09, "angle_from_the_leaving_atom": 112}], "highest_filled_eV": -9.004, "lowest_empty_eV": 1.026}, "etchant_with_its_waters": {"molecules": "H₃O⁺ + 3 H₂O", "highest_filled_eV": -12.24, "imaginary_modes_counted_as_real_per_cm": ["30i"]}}, "mechanism": "direct: no adduct of the new group was found to lie on the path", "lowest_path_found": [{"point": "the reactants' complex", "molecules": "Ge₃H₉O⁺ + 4 H₂O", "free_energy_at_25_C_kJ_per_mol": {"ωB97M-V": 17.7, "PBE0-D3(BJ)": 14.1, "r²SCAN-D4": 18.5, "LC-ωPBE-D3(BJ)": 18.7, "ωB97M-V in C-PCM": 27.1}, "energy_without_thermal_terms_by_ωB97M-V_kJ_per_mol": -49.7, "centre": "Ge2", "centre's_charge": 0.54, "centre's_neighbours": [{"atoms": "Ge2–Ge4", "group": "GeH₃, which leaves", "length_ang": 2.442, "bond_order": 0.97, "charge": 0.28}, {"atoms": "Ge2–O1", "group": "OH₂", "length_ang": 1.925, "bond_order": 0.59, "charge": -0.69, "hydrogen_bonds_accepted": 0, "angle_from_the_leaving_atom": 105}, {"atoms": "Ge2–Ge3", "group": "GeH₃", "length_ang": 2.439, "bond_order": 0.98, "charge": 0.31, "angle_from_the_leaving_atom": 117}, {"atoms": "Ge2–H10", "group": "H", "length_ang": 1.539, "bond_order": 0.96, "charge": -0.06, "angle_from_the_leaving_atom": 115}]}, {"point": "saddle 1", "what": "Between the two ends of its descents, Ge2–O7 forms, Ge2–Ge4 breaks and H9 moves from O1 to Ge4.", "unstable_mode_per_cm": "63i", "that_mode_mostly_changes": ["Ge2–Ge4", "Ge4–H9"], "free_energy_at_25_C_kJ_per_mol": {"ωB97M-V": 168.7, "PBE0-D3(BJ)": 168.3, "r²SCAN-D4": 165.5, "LC-ωPBE-D3(BJ)": 184.0, "ωB97M-V in C-PCM": 188.2}, "energy_without_thermal_terms_by_ωB97M-V_kJ_per_mol": 113.6, "centre": "Ge2", "centre's_charge": 0.97, "centre's_neighbours": [{"atoms": "Ge2–Ge4", "group": "GeH₃, which leaves", "length_ang": 3.524, "bond_order": 0.12, "charge": -0.33}, {"atoms": "Ge2–O1", "group": "OH₂", "length_ang": 1.924, "bond_order": 0.55, "charge": -0.68, "hydrogen_bonds_accepted": 0, "angle_from_the_leaving_atom": 64}, {"atoms": "Ge2–Ge3", "group": "GeH₃", "length_ang": 2.441, "bond_order": 0.94, "charge": 0.35, "angle_from_the_leaving_atom": 85}, {"atoms": "Ge2–O7", "group": "OH₂", "length_ang": 1.884, "bond_order": 0.63, "charge": -0.68, "hydrogen_bonds_accepted": 0, "angle_from_the_leaving_atom": 159}, {"atoms": "Ge2–H10", "group": "H", "length_ang": 1.525, "bond_order": 0.95, "charge": -0.03, "angle_from_the_leaving_atom": 82}], "other_changing_bonds": [{"atoms": "O1–H9", "length_ang": 1.039, "bond_order": 0.63}, {"atoms": "Ge4–H9", "length_ang": 2.217, "bond_order": 0.2}]}, {"point": "the products' complex", "molecules": "Ge₂H₆O₂ + GeH₄ + H₃O⁺ + 2 H₂O", "free_energy_at_25_C_kJ_per_mol": {"ωB97M-V": 21.8, "PBE0-D3(BJ)": 29.5, "r²SCAN-D4": 23.2, "LC-ωPBE-D3(BJ)": 23.4, "ωB97M-V in C-PCM": 38.9}, "energy_without_thermal_terms_by_ωB97M-V_kJ_per_mol": -36.3, "centre": "Ge2", "centre's_charge": 1.03, "centre's_neighbours": [{"atoms": "Ge2–Ge4", "group": "GeH₄, which leaves", "length_ang": 4.455, "bond_order": 0, "charge": 0.39}, {"atoms": "Ge2–O1", "group": "OH", "length_ang": 1.843, "bond_order": 0.7, "charge": -0.81, "hydrogen_bonds_accepted": 1}, {"atoms": "Ge2–Ge3", "group": "GeH₃", "length_ang": 2.43, "bond_order": 0.96, "charge": 0.3}, {"atoms": "Ge2–O6", "group": "OH", "length_ang": 1.829, "bond_order": 0.73, "charge": -0.83, "hydrogen_bonds_accepted": 1}, {"atoms": "Ge2–H10", "group": "H", "length_ang": 1.536, "bond_order": 0.92, "charge": -0.08}]}], "barrier": {"at_25_C_kJ_per_mol": {"ωB97M-V": 168.7, "PBE0-D3(BJ)": 168.3, "r²SCAN-D4": 165.5, "LC-ωPBE-D3(BJ)": 184.0, "ωB97M-V in C-PCM": 188.2}, "range_over_the_methods_kJ_per_mol": 22.7, "that_range_as_percent_of_ωB97M-V's_barrier": 13, "by_ωB97M-V_it_runs": "from the separate reactants to saddle 1", "its_parts_by_ωB97M-V_kJ_per_mol": {"energy_in_a_vacuum": 169.4, "the_continuum": -55.8, "zero_point_energy": 0.1, "thermal_enthalpy": -2.2, "minus_T_times_entropy": 57.3}, "the_same_rise_by_the_structures'_B3LYP-D4_kJ_per_mol": 171.2}, "rates": [{"celsius": 25, "barrier_by_ωB97M-V_kJ_per_mol": 168.7, "log10_of_the_rate_per_second_with_1_mol_per_L_of_etchant": {"ωB97M-V": -16.8, "PBE0-D3(BJ)": -16.7, "r²SCAN-D4": -16.2, "LC-ωPBE-D3(BJ)": -19.4, "ωB97M-V in C-PCM": -20.2}, "log10_of_the_dilute_rate_constant_from_the_separate_reactants_by_ωB97M-V_L_per_mol_s": -16.8}, {"celsius": 80, "barrier_by_ωB97M-V_kJ_per_mol": 179.4, "log10_of_the_rate_per_second_with_1_mol_per_L_of_etchant": {"ωB97M-V": -13.7, "PBE0-D3(BJ)": -13.6, "r²SCAN-D4": -13.2, "LC-ωPBE-D3(BJ)": -15.9, "ωB97M-V in C-PCM": -16.5}}, {"celsius": 160, "barrier_by_ωB97M-V_kJ_per_mol": 194.9, "log10_of_the_rate_per_second_with_1_mol_per_L_of_etchant": {"ωB97M-V": -10.5, "PBE0-D3(BJ)": -10.5, "r²SCAN-D4": -10.2, "LC-ωPBE-D3(BJ)": -12.4, "ωB97M-V in C-PCM": -12.9}}], "ways_into_side_wells": [{"from": "the reactants' complex", "to": "an intermediate with the bond broken and a new group on the centre", "point": "saddle 2", "what": "Between the two ends of its descents, Ge2–O8 forms and Ge2–Ge4 breaks.", "unstable_mode_per_cm": "64i", "that_mode_mostly_changes": ["Ge2–Ge4"], "free_energy_at_25_C_kJ_per_mol": {"ωB97M-V": 183.7, "PBE0-D3(BJ)": 182.3, "r²SCAN-D4": 180.5, "LC-ωPBE-D3(BJ)": 202.2, "ωB97M-V in C-PCM": 215.4}, "energy_without_thermal_terms_by_ωB97M-V_kJ_per_mol": 117.0, "centre": "Ge2", "centre's_charge": 1.01, "centre's_neighbours": [{"atoms": "Ge2–Ge4", "group": "GeH₃, which leaves", "length_ang": 3.736, "bond_order": 0.08, "charge": -0.37}, {"atoms": "Ge2–O1", "group": "OH", "length_ang": 1.825, "bond_order": 0.72, "charge": -0.81, "hydrogen_bonds_accepted": 1, "angle_from_the_leaving_atom": 62}, {"atoms": "Ge2–Ge3", "group": "GeH₃", "length_ang": 2.444, "bond_order": 0.94, "charge": 0.31, "angle_from_the_leaving_atom": 78}, {"atoms": "Ge2–O8", "group": "OH₂", "length_ang": 1.958, "bond_order": 0.52, "charge": -0.65, "hydrogen_bonds_accepted": 0, "angle_from_the_leaving_atom": 150}, {"atoms": "Ge2–H10", "group": "H", "length_ang": 1.533, "bond_order": 0.93, "charge": -0.05, "angle_from_the_leaving_atom": 103}], "other_imaginary_modes_counted_as_real_per_cm": ["19i"]}, {"from": "an intermediate with the bond broken and a new group on the centre", "to": "an intermediate with the bond broken and a new group on the centre", "point": "saddle 3", "what": "Between the two ends of its descents, H20 moves from O6 to O8.", "unstable_mode_per_cm": "446i", "that_mode_mostly_changes": ["O8–H20", "O6–H20"], "free_energy_at_25_C_kJ_per_mol": {"ωB97M-V": 170.9, "PBE0-D3(BJ)": 163.9, "r²SCAN-D4": 157.4, "LC-ωPBE-D3(BJ)": 183.3, "ωB97M-V in C-PCM": 200.2}, "energy_without_thermal_terms_by_ωB97M-V_kJ_per_mol": 120.9, "centre": "Ge2", "centre's_charge": 1.04, "centre's_neighbours": [{"atoms": "Ge2–Ge4", "group": "GeH₃, which leaves", "length_ang": 5.986, "bond_order": 0, "charge": -0.34}, {"atoms": "Ge2–O1", "group": "OH", "length_ang": 1.818, "bond_order": 0.76, "charge": -0.8, "hydrogen_bonds_accepted": 1, "angle_from_the_leaving_atom": 43}, {"atoms": "Ge2–Ge3", "group": "GeH₃", "length_ang": 2.44, "bond_order": 0.94, "charge": 0.33, "angle_from_the_leaving_atom": 118}, {"atoms": "Ge2–O6", "group": "OH₂", "length_ang": 1.913, "bond_order": 0.56, "charge": -0.71, "hydrogen_bonds_accepted": 1, "angle_from_the_leaving_atom": 55}, {"atoms": "Ge2–H10", "group": "H", "length_ang": 1.53, "bond_order": 0.93, "charge": -0.06, "angle_from_the_leaving_atom": 115}], "other_changing_bonds": [{"atoms": "O6–H20", "length_ang": 1.178, "bond_order": 0.45}, {"atoms": "O8–H20", "length_ang": 1.24, "bond_order": 0.38}], "other_imaginary_modes_counted_as_real_per_cm": ["5i"]}], "net_reaction": {"about": "That bond's reaction with the neutral reagent, between separate molecules in the continuum with no explicit water, each at 1 mol/L but for water, which is pure. Against eight measured equilibria, ωB97M-V's net reactions are 28 kJ/mol (109%) too favourable for the four in which HF replaces a borate's OH, and 6 (47%) off on average for the rest.", "smiles": "O + [OH][GeH]([GeH3])[GeH3] >> [GeH4] + [OH][GeH]([OH])[GeH3]", "free_energy_at_25_C_kJ_per_mol": {"ωB97M-V": -18.9, "PBE0-D3(BJ)": -6.4, "r²SCAN-D4": -17.4, "LC-ωPBE-D3(BJ)": -14.8, "CCSD(T)": -12.7, "ωB97M-V in C-PCM": -18.7}, "energy_without_thermal_terms_by_ωB97M-V_kJ_per_mol": -0.6}, "other_saddles_or_held_points": {"about": "These are the structures' own B3LYP-D4 energies, with no thermal terms, above the reactants' complex. None is on the paths above.", "list": [{"between": ["the products' complex", "an intermediate with the bond broken and nothing in its place"], "is_a_saddle": false, "energy_kJ_per_mol": 127.6, "changing_bonds_ang": ["Ge–O 3.66"]}, {"between": ["the products' complex", "an intermediate with the bond broken and a new group on the centre"], "is_a_saddle": true, "energy_kJ_per_mol": 172.8, "changing_bonds_ang": ["Ge–H 1.98", "O–H 1.14"]}, {"between": ["the reactants' complex", "an intermediate with the bond broken and nothing in its place"], "is_a_saddle": true, "energy_kJ_per_mol": 182.2, "changing_bonds_ang": ["Ge–Ge 2.74", "Ge–H 1.81", "O–H 1.46"]}]}, "starts_in_the_search": 8821, "series": ["Ge(GeH₃)–GeH₃, with H or OH on the centre, in which what changes is the number of OH groups on the centre", "GeH(GeH₃)(OH)–GeH₃ with each etchant"], "structures_ang": {"the separate cluster": ["O 2.057 -0.289 0.924", "Ge 0.764 0.193 -0.300", "Ge -0.419 -1.825 -1.007", "Ge -0.672 1.883 0.724", "H 1.656 -0.690 1.712", "H 1.636 0.779 -1.431", "H -1.472 -1.474 -2.078", "H 0.562 -2.861 -1.594", "H -1.140 -2.458 0.201", "H -1.389 1.284 1.951", "H 0.155 3.101 1.184", "H -1.737 2.357 -0.285"], "the reactants' complex": ["O 1.163 0.936 0.766", "Ge 0.171 -0.035 2.099", "Ge -1.296 1.697 2.993", "Ge -0.873 -1.881 0.889", "O 2.676 -0.557 -0.657", "O -0.968 0.411 -2.750", "O -0.424 2.184 -0.791", "O 0.896 -1.637 -2.444", "H 0.541 1.453 0.123", "H 1.330 -0.448 3.025", "H -2.212 2.197 1.861", "H -0.457 2.864 3.541", "H -2.147 1.084 4.118", "H -1.753 -1.301 -0.231", "H -1.748 -2.682 1.871", "H 0.202 -2.803 0.285", "H 1.790 0.356 0.194", "H 3.354 -0.056 -1.138", "H 2.097 -0.957 -1.352", "H -1.850 0.019 -2.655", "H -0.343 -0.345 -2.653", "H -0.677 1.541 -1.508", "H -1.236 2.342 -0.283", "H 0.510 -2.420 -2.017", "H 1.256 -1.960 -3.286"], "saddle 1": ["O 0.537 0.825 0.780", "Ge 0.252 -1.029 0.354", "Ge -2.064 -1.409 -0.317", "Ge -1.158 0.078 3.387", "O 0.263 0.570 -2.947", "O 3.770 -0.534 -1.012", "O 1.264 -0.991 -1.235", "O -0.686 2.288 -0.995", "H 0.025 0.860 1.684", "H 1.184 -1.767 1.309", "H -2.642 -0.014 -0.573", "H -2.754 -2.126 0.846", "H -2.019 -2.263 -1.591", "H -0.685 0.619 4.802", "H -2.683 0.494 3.507", "H -1.334 -1.441 3.809", "H -0.465 0.162 -3.443", "H -0.156 1.248 -2.366", "H 0.065 1.453 0.128", "H 3.967 0.028 -0.244", "H 4.279 -1.349 -0.863", "H 0.871 -0.383 -1.986", "H 2.271 -0.809 -1.133", "H -1.648 2.260 -0.859", "H -0.453 3.230 -1.038"], "the products' complex": ["O -1.422 0.230 -0.574", "Ge -1.005 1.462 0.732", "Ge -1.282 0.290 2.843", "Ge 0.986 1.506 -3.253", "O 2.185 -0.541 0.327", "O 0.789 1.770 0.556", "O -0.672 -3.364 1.407", "O 0.131 -1.801 -0.496", "H -1.531 -3.779 1.224", "H -1.737 2.756 0.346", "H -1.212 1.311 3.988", "H -2.643 -0.420 2.830", "H -0.139 -0.730 2.961", "H 1.382 2.702 -2.368", "H 1.482 1.746 -4.690", "H -0.547 1.368 -3.261", "H 1.614 0.220 -2.694", "H 2.865 -0.451 -0.359", "H -1.469 0.623 -1.463", "H -0.535 -1.022 -0.575", "H 0.993 2.382 -0.171", "H 1.767 0.357 0.409", "H -0.814 -2.839 2.213", "H 1.012 -1.360 -0.177", "H -0.200 -2.415 0.246"], "saddle 2": ["O -1.511 0.892 0.719", "Ge -1.100 1.153 -1.039", "Ge 0.534 -0.364 -2.041", "Ge -2.471 -2.183 -0.062", "O 2.153 2.000 0.564", "O 0.609 0.437 2.072", "O 0.921 -2.066 1.686", "O -0.045 2.742 -0.599", "H -1.971 0.003 0.719", "H -2.286 1.813 -1.751", "H -0.216 -1.560 -2.635", "H 1.491 -0.781 -0.920", "H 1.258 0.448 -3.127", "H -2.733 -2.896 -1.462", "H -1.186 -3.082 0.296", "H -3.495 -3.080 0.770", "H 2.755 1.540 -0.046", "H 1.303 0.965 1.579", "H 2.688 2.686 0.999", "H 0.786 -0.570 1.913", "H -0.277 0.644 1.584", "H 0.143 -2.382 1.177", "H 1.682 -2.253 1.113", "H 0.110 3.362 -1.336", "H 0.858 2.530 -0.174"], "saddle 3": ["O -0.329 0.608 1.763", "Ge -0.187 2.165 0.836", "Ge 1.887 3.370 1.281", "Ge 0.121 -3.700 -0.320", "O -1.765 -1.235 0.634", "O -0.063 1.406 -0.916", "O -2.555 0.109 -1.395", "O 1.247 -0.613 -1.137", "H -2.604 -0.404 -2.217", "H -1.606 2.738 0.838", "H 2.033 4.433 0.186", "H 1.768 3.999 2.675", "H 3.012 2.328 1.218", "H -0.417 -4.581 -1.524", "H 1.662 -4.028 -0.512", "H -0.153 -4.750 0.836", "H -1.107 -1.958 0.292", "H -1.200 -0.541 1.123", "H 0.533 0.250 2.033", "H 0.583 0.426 -1.011", "H 0.225 2.033 -1.604", "H -2.133 -0.754 -0.200", "H -1.754 0.668 -1.481", "H 2.051 -0.556 -0.592", "H 0.750 -1.413 -0.805"]}, "run_times": ["search by a learned potential (OrbMol-v2) plus a model of solvation (25 atoms): 715 s on 32 vCPUs (AMD EPYC).", "convergence of saddles, with the descents to their ends, by B3LYP-D4 in C-PCM water, in PySCF, 7 runs (25 atoms): 545 to 992 s each on 8 vCPUs (AMD EPYC, Intel Xeon).", "relaxation of the lowest candidates by B3LYP-D4 in C-PCM water, in PySCF, 3 runs (25 atoms): 191 to 757 s each on 8 vCPUs (AMD EPYC, Intel Xeon).", "vibrations by B3LYP-D4 in C-PCM water, in PySCF, 6 runs (12 to 25 atoms): 214 to 1,124 s each on 16 vCPUs (AMD EPYC, Intel Xeon).", "def2-TZVPD single points in PySCF, in four functionals in SMD water, and in ωB97M-V also in C-PCM and a vacuum, 13 runs (3 to 25 atoms): 18 to 1,101 s each on 4 vCPUs (AMD EPYC, Intel Xeon).", "search by a learned potential (OrbMol-v2) plus a model of solvation, 3 runs (12 to 13 atoms): 18 to 310 s each on 16 vCPUs (AMD EPYC, Intel Xeon).", "relaxation of the lowest candidates by B3LYP-D4 in C-PCM water, in PySCF, 5 runs (3 to 13 atoms): 17 to 159 s each on 4 vCPUs (AMD EPYC).", "vibrations by B3LYP-D4 in C-PCM water, in PySCF, 4 runs (3 to 13 atoms): 7 to 172 s each on 4 vCPUs (AMD EPYC, Intel Xeon).", "search by a learned potential (OrbMol-v2) plus a model of solvation, 3 runs (3 to 10 atoms): 10 to 240 s each on 4 vCPUs (AMD EPYC)."]}